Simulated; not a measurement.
{"step": "AlH(CH3)* → Al(CH3)* + H*", "face": "NiAl(110)", "about": "Part of a network of reactions for the thermal atomic layer deposition of NiAl on itself. The slab was cut from the crystal at rev-vdW-DF2's lattice (a = 2.881 Å), and is 6.2 Å thick, with its lowest 50% of atoms held and Al and Ni outermost. In rev-vdW-DF2 it had the lowest surface energy of 8 endings of 5 low-index faces that aren't polar, each in its smallest cell, at chemical potentials midway between those of the film's equilibria with its two neighbouring solids. In rev-vdW-DF2's tests of this slab with Cl, CO and an adatom, a finer k-mesh than the energies' moved an energy of adsorption by up to 0.02 eV (1.2%), a wider cell (where the site was the same) by 0.01 eV (1.1%), and more held layers by 0.04 eV (2.9%), where the percentages are of those energies' mean size.", "method": "Plane-wave PAW DFT in our DFT code. rev-vdW-DF2 made the structures and vibrations, from starts that learned potentials proposed, and r²SCAN+rVV10, optB88-vdW and RPBE are single points on those structures. optB88-vdW is close kin to rev-vdW-DF2, so their agreement shows little, and RPBE has no dispersion, so it binds large fragments too weakly. A star marks what is adsorbed. Each fragment is alone in its cell on a clean face, where a film that grows is crowded and rough. Energies are electronic, with no zero-point energy unless they say so. The slab is Al32Ni32, with its lowest 32 atoms held, in a cell of 0.94 nm² by 22.5 Å, with a dipole correction. Its k-mesh is 2×2 shifted for structures and 3×3 for energies, which are extrapolated from a Gaussian smearing of 0.2 eV. Each energy had a search for lower electronic states. rev-vdW-DF2's also tested for a magnet, and the other methods have spin only where it found one. Wavenumbers are with the slab held still, so by the reduced mass the stretch of a bond to one of its atoms is too low, by up to about half where that atom is much the lighter. Reactants and products are each at their lowest found, and apart, from runs that aren't among those timed here. Atoms count as bonded within 1.22 times the sum of their covalent radii plus 0.1 Å, and hollows of different stacking aren't told apart.", "search": "The learned potential PET-MAD began 18 scans and 40 guesses with the bonds half made, and refined the lowest, which it also tried at 24 other places. Another learned potential climbed from 32 copies of the lowest tops. DFT tried 1 of the lowest paths, and a lower one may exist. Moves between sites and conformers are taken to be faster than the step. One calculator jumped between all these structures, which is the likely cause of any warning on its trajectory's energy.", "known_errors": ["Against 15 barriers of small molecules on Ru, Rh, Ir and NiAl, derived from measurements (three are those of functionals that match molecular beams, one of them RPBE), the mean absolute error was 0.41 eV (46% of the mean size) in rev-vdW-DF2, 0.50 (55%) in r²SCAN+rVV10, 0.35 (39%) in optB88-vdW and 0.16 (18%) in RPBE. On average rev-vdW-DF2 put the 7 from the gas 0.56 eV (77%) too low, the 5 splittings on the surface 0.29 eV (31%) too low and the 3 recombinations 0.28 eV (22%) too high. In rev-vdW-DF2, 29 differences between them of over 0.2 eV (0.87 on average) were 58% off, and 86% had the right sign. So rev-vdW-DF2 missed our pass mark (0.2 eV and 25%, with differences under 50% off and 85% right in sign). RPBE met it. Trends between faces are barely tested. No measured case had a halogen, a precursor or a large ligand, or was on Mo or a silicide.", "In all 26 whole reactions that were checked against tabulated enthalpies (of metal halides, carbonyls and RuO₄), all four methods put the way from the gaseous precursor to the film too far uphill, by a mean 1.6 to 1.9 eV a molecule (47% to 57% of the mean size). Their spread doesn't show this error, and how it's shared among the steps is unknown.", "A random 162 steps were searched again on PET-MAD alone, about three times as hard and from another seed. In rev-vdW-DF2 its top was over 0.1 eV lower (about 14% of a typical barrier) in 24, and that much higher in 11. Only 10 of the lower ones were converged saddles that lead to the products, and those were at most 0.5 eV lower.", "As a test of the program alone, VASP made r²SCAN+rVV10 single points on the same structures for 1099 steps of smaller fragments without spin. Its barriers differed from our DFT code's by a mean 0.004 eV (0.6% of their mean size), and by at most 0.03."], "outcome": "The top is a saddle that was converged on DFT's forces, with a negative curvature along its mode. DFT relaxations from its two sides gave the structures before and after it. Those could stop at 0.05 eV/Å, so either may be a shelf and no true minimum.", "top_above_the_reactants_eV": {"rev-vdW-DF2": 0.08, "r²SCAN+rVV10": 0.08, "optB88-vdW": 0.1, "RPBE": 0.1, "range": "0.02 eV, of values near zero (0.02 eV without RPBE)"}, "reaction_energy_eV": {"rev-vdW-DF2": -0.13, "r²SCAN+rVV10": -0.17, "optB88-vdW": -0.09, "RPBE": -0.11, "range": "0.08 eV, 64% of their mean size (0.08 eV without RPBE)", "signs": "agree"}, "rates": {"about": "By transition-state theory, at kT/h over the highest in free energy of the top and the two sides, with no tunnelling, diffusion or count of equivalent paths. Where two fragments meet, a constant is per site, and is to be multiplied by both coverages. The adsorbate's atoms vibrate harmonically on a rigid slab, with imaginary modes and those under 50 cm⁻¹ raised to that, which understates the entropy of what is loosely bound.", "°C": [200, 300, 400], "forward": {"rev-vdW-DF2_zero_point_change_to_the_top_eV": -0.05, "rev-vdW-DF2_prefactor_over_the_top_at_300_°C_per_s": "1.0e+13", "log10_rate_constant_per_s": {"rev-vdW-DF2": [12.6, 12.7, 12.8], "r²SCAN+rVV10": [12.7, 12.8, 12.9], "optB88-vdW": [12.4, 12.5, 12.7], "RPBE": [12.5, 12.6, 12.7], "range": [0.3, 0.3, 0.2], "range_without_RPBE": [0.3, 0.3, 0.2]}}, "backward": {"rev-vdW-DF2_zero_point_change_to_the_top_eV": -0.03, "rev-vdW-DF2_prefactor_over_the_top_at_300_°C_per_s": "1.2e+13", "log10_rate_constant_per_s": {"rev-vdW-DF2": [11.1, 11.5, 11.8], "r²SCAN+rVV10": [10.7, 11.2, 11.5], "optB88-vdW": [11.2, 11.6, 11.9], "RPBE": [11.1, 11.5, 11.8], "range": [0.5, 0.4, 0.4], "range_without_RPBE": [0.5, 0.4, 0.4]}}}, "in_rev-vdW-DF2": {"apart": {"AlH(CH3)*": "Al to 2 Al and 2 Ni; H to 1 Ni", "Al(CH3)*": "Al to 2 Al and 2 Ni", "H*": "H to 1 Al and 2 Ni"}, "along_the_path": {"before": {"eV_against_the_top_on_the_structures_mesh": -0.09, "parting_Al1–H6_Å": 1.88, "bonded": "Al to 2 Al and 2 Ni; H to 1 Ni"}, "top": {"eV_against_the_top_on_the_structures_mesh": 0.0, "parting_Al1–H6_Å": 2.51, "bonded": "Al to 2 Al and 2 Ni; H to 1 Ni"}, "after": {"eV_against_the_top_on_the_structures_mesh": -0.12, "parting_Al1–H6_Å": 3.12, "bonded": "Al to 2 Al and 2 Ni; H to 2 Ni"}}, "at_the_top": {"bonds_to_the_slab_Å": {"Al1–Ni(s)": [2.35, 2.38], "Al1–Al(s)": [2.8, 2.83], "H6–Ni(s)": [1.55]}, "own_bonds_Å": {"Al1–C2": 1.96, "C2–H3": 1.1, "C2–H4": 1.1, "C2–H5": 1.1}, "bader_charge_e": 0.52, "bader_charges_e": {"Al1": 1.57, "C2": -0.74, "H3": 0.01, "H4": 0.01, "H5": 0.02, "H6": -0.36}, "work_function_eV": {"clean": 4.89, "with_it": 4.48}, "d_band_centre_of_the_bonded_atoms_when_clean_eV": -1.53, "largest_move_of_a_slab_atom_Å": 0.17, "wavenumbers_cm-1": "343i 20 60 80 144 162 237 386 624 641 647 1170 1393 1395 1614 2937 3014 3022", "structure_Å": "Al1 0.00 0.00 1.81; C2 0.00 -0.08 3.76; H3 0.20 -1.10 4.11; H4 -0.98 0.23 4.16; H5 0.77 0.59 4.18; H6 -0.97 -2.23 1.19; Al(s) -1.76 1.17 -0.03; Al(s) 1.72 -1.25 -0.06; Ni(s) 0.79 1.11 -0.11; Ni(s) -0.88 -1.26 -0.02"}}, "run_times": ["a search for a fragment's poses with the learned potential PET-MAD (70 atoms): 159 s on 16 vCPUs (AMD EPYC).", "a search for a step's saddles with the learned potential PET-MAD (70 atoms): 247 s on 16 vCPUs (AMD EPYC).", "rev-vdW-DF2 search for a saddle and its ends in our DFT code, with the learned potential PET-MAD choosing the steps (70 atoms): 218 s on 16 vCPUs (AMD EPYC).", "rev-vdW-DF2 relaxation of a slab in our DFT code (64 atoms): 23 s on 16 vCPUs (AMD EPYC).", "rev-vdW-DF2 single point on a slab in our DFT code, with a search for lower electronic states, 3 runs (64 to 70 atoms): 11 to 191 s each on 16 vCPUs (AMD EPYC).", "r²SCAN+rVV10 single point on a slab in our DFT code, with a search for lower electronic states, 2 runs (64 to 70 atoms): 71 to 93 s each on 16 vCPUs (AMD EPYC).", "optB88-vdW single point on a slab in our DFT code, with a search for lower electronic states, 2 runs (64 to 70 atoms): 18 to 33 s each on 16 vCPUs (AMD EPYC).", "RPBE single point on a slab in our DFT code, with a search for lower electronic states, 2 runs (64 to 70 atoms): 17 to 36 s each on 16 vCPUs (AMD EPYC).", "searches for saddles and their ends with a learned potential, and not DFT (70 atoms): 13 s on one shared H100.", "rev-vdW-DF2 force constants of an adsorbate by finite differences in our DFT code (70 atoms): 477 s on 16 vCPUs (Intel Xeon)."]}